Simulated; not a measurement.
{"material": "amorphous Nb₀.₈P₀.₂O₂.₅ on 4H-SiC", "family": "amorphous insulators on GaN and silicon carbide", "design": {"channel": "4H-SiC", "host": "Nb", "guest": "P", "share": 0.2, "nitrogen": 0}, "what": "one cell of amorphous Nb₀.₈P₀.₂O₂.₅", "formula": "Nb24O75P6", "method": "Quenched from the melt with the learned potential PET-MAD, which also gave the vibrations, and relaxed with its cell in r²SCAN (our DFT code). The gap with vibrations is from one snapshot, so its difference from the gap at rest is noisy. A gap is at Γ. It passes over one filled level for every 20 anions, and up to as many empty ones that are spread over fewer than ten atoms. The number of empty levels that are passed over is 0 in r²SCAN, 0 in HSE06, and in dielectric-dependent PBE0 0 at rest and 1 in the snapshot. So those four gaps may not all end on the same level. With no empty level passed over in each, and the same filled ones, the gaps would be 3.54, 4.55, 5.59 and 5.19 eV. Our DFT code is version 0.2.0, and VASP is version 6.6.1, in our patched build r10. PET-MAD gives forces in two ways, as the gradient of its energy and by a quicker direct prediction, which needn't agree with it. This cell was quenched with the gradient, and the glasses in the method's own check against measurements with the direct forces. The optical permittivity is from r²SCAN in VASP.", "check_against_measurements": {"summary": "Barriers for holes were compared with 18 photoemission values from three groups, mostly of simple oxides on GaN. A change of insulator within one group's values was 0.63 eV off, against 1.03 eV for predicting no change, but among the metal oxides alone it was hardly better than predicting no change. Barriers for electrons failed the same check (1.6 eV off, no better than no change), and oxynitrides, the interface's own dipole and the other properties are unchecked.", "properties": {"barrier for holes": {"bar": "missed, with an error in a change of 0.63 eV, where 0.5 was allowed and predicting no change gives 1.03", "least_change_taken_as_resolved": "0.65 eV"}}, "failed": {"barrier for electrons": "an error in a change of 1.63 eV, against a bar of 0.50 and 1.60 for predicting no change"}}, "known_limit": "Against 12 measured cases on GaN and SiC, ten of this method's conduction edges were within about 0.8 eV, as often high as low. MgO's was about 3 eV too low, and that of an oxide of Al and Ti 1.5 eV too high. So a change in the barrier for electrons between insulators was no better than predicting none.", "caveats": ["By our own rule, a cell is partly crystallised if its cations' strongest Bragg peak is over half a perfect crystal's. Glassy ones have 0.15 to 0.4 of it, and some lie between.", "The hybrid's gaps of these glasses can miss those of real films by about 2 eV either way. Silica's is 9.9 eV against a measured 8.9 (Afanas'ev and Stesmans, 2000), and MgO's barriers on GaN are 2.3 eV for holes and 0.1 for electrons, against a measured 1.2 and 2.8 (Supardan and colleagues, 2019)."], "quench_ps": 13.8, "partly_crystallised": false, "density_g_cm3": 3.414, "optical_permittivity_zz": 3.574, "gap_ev": {"r2scan": 3.535, "hse06": 4.553, "dielectric_dependent_pbe0": 5.586, "dielectric_dependent_pbe0_with_vibrations": 5.336}, "cations": {"Nb": {"anions_around": 5.417, "median_bond_angstrom": 1.952}, "P": {"anions_around": 4.0, "median_bond_angstrom": 1.54}}, "largest_force_left_ev_angstrom": 0.055, "structure_from_learned_potential": {"lattice_angstrom": [[12.087, 0.0, 0.0], [0.0, 12.087, 0.0], [0.0, 0.0, 12.087]], "sites_fractional": [["O", 0.2182, 0.1032, 0.0742], ["O", 0.0413, 0.762, 0.2486], ["O", 0.164, 0.6243, 0.3417], ["O", 0.0874, 0.7242, 0.0122], ["O", 0.6397, 0.9567, 0.7126], ["O", 0.7647, 0.612, 0.1294], ["Nb", 0.2618, 0.7195, 0.6733], ["Nb", 0.4854, 0.7379, 0.018], ["P", 0.2561, 0.5664, 0.2652], ["Nb", 0.4218, 0.7404, 0.3923], ["Nb", 0.5451, 0.1087, 0.7233], ["Nb", 0.8237, 0.2142, 0.6447], ["Nb", 0.904, 0.6678, 0.1998], ["O", 0.4653, 0.877, 0.3455], ["O", 0.0325, 0.0349, 0.8241], ["O", 0.2162, 0.685, 0.8344], ["Nb", 0.9818, 0.7776, 0.5524], ["O", 0.817, 0.6645, 0.3372], ["O", 0.8379, 0.3778, 0.6278], ["P", 0.9969, 0.8169, 0.9967], ["O", 0.9153, 0.637, 0.5723], ["O", 0.1245, 0.6962, 0.6228], ["O", 0.2277, 0.5802, 0.1463], ["Nb", 0.3702, 0.1507, 0.0776], ["O", 0.2387, 0.2042, 0.6613], ["O", 0.3654, 0.405, 0.8095], ["O", 0.6246, 0.7451, 0.7338], ["O", 0.8111, 0.9971, 0.8988], ["O", 0.8636, 0.8295, 0.4693], ["O", 0.3316, 0.7385, 0.0478], ["O", 0.6894, 0.4867, 0.9195], ["Nb", 0.1345, 0.0486, 0.9551], ["O", 0.6927, 0.8582, 0.2993], ["P", 0.4056, 0.522, 0.7964], ["O", 0.3111, 0.2165, 0.2331], ["O", 0.5301, 0.5206, 0.7567], ["O", 0.6642, 0.8283, 0.5517], ["O", 0.5152, 0.5986, 0.1], ["Nb", 0.3532, 0.946, 0.8585], ["O", 0.456, 0.2509, 0.4246], ["O", 0.1844, 0.4952, 0.9556], ["O", 0.9936, 0.4992, 0.7905], ["O", 0.4418, 0.2152, 0.7568], ["Nb", 0.9258, 0.5006, 0.6521], ["O", 0.7472, 0.2064, 0.501], ["O", 0.4312, 0.0043, 0.7364], ["O", 0.2159, 0.2944, 0.4542], ["Nb", 0.6072, 0.1801, 0.4326], ["O", 0.8634, 0.062, 0.6722], ["O", 0.255, 0.0926, 0.846], ["Nb", 0.7211, 0.7671, 0.4084], ["O", 0.0934, 0.7964, 0.4399], ["O", 0.368, 0.6201, 0.2986], ["P", 0.1393, 0.7556, 0.3279], ["O", 0.7812, 0.5709, 0.7313], ["O", 0.2827, 0.8572, 0.7258], ["O", 0.0056, 0.2215, 0.585], ["O", 0.346, 0.5794, 0.6992], ["O", 0.9756, 0.5482, 0.1851], ["O", 0.2492, 0.8075, 0.3061], ["Nb", 0.2862, 0.2529, 0.8018], ["O", 0.9996, 0.1359, 0.0133], ["O", 0.2569, 0.4485, 0.3064], ["O", 0.5514, 0.1209, 0.5664], ["O", 0.9592, 0.8211, 0.8768], ["O", 0.9702, 0.3781, 0.9822], ["Nb", 0.658, 0.6013, 0.8059], ["Nb", 0.6524, 0.5419, 0.0599], ["Nb", 0.9177, 0.954, 0.7702], ["O", 0.1455, 0.2591, 0.9019], ["O", 0.5927, 0.0957, 0.8859], ["O", 0.0489, 0.4426, 0.5763], ["Nb", 0.9105, 0.2389, 0.9517], ["O", 0.9051, 0.243, 0.8013], ["O", 0.1694, 0.3744, 0.7381], ["Nb", 0.0916, 0.4064, 0.8789], ["O", 0.4575, 0.8304, 0.8924], ["Nb", 0.223, 0.6509, 0.9793], ["O", 0.4597, 0.3872, 0.2549], ["O", 0.9031, 0.7757, 0.0726], ["O", 0.6314, 0.2796, 0.2996], ["Nb", 0.5551, 0.9571, 0.2308], ["O", 0.2156, 0.9129, 0.9304], ["O", 0.6933, 0.2011, 0.7169], ["Nb", 0.7043, 0.0691, 0.98], ["O", 0.3982, 0.5887, 0.9041], ["O", 0.5309, 0.8291, 0.1277], ["O", 0.3545, 0.2475, 0.965], ["O", 0.0392, 0.9287, 0.0355], ["O", 0.8064, 0.8346, 0.7049], ["O", 0.6594, 0.0052, 0.113], ["P", 0.6831, 0.8457, 0.6769], ["O", 0.6331, 0.4035, 0.1387], ["O", 0.4086, 0.0295, 0.9852], ["O", 0.009, 0.8844, 0.656], ["Nb", 0.1304, 0.3001, 0.5875], ["P", 0.5576, 0.3239, 0.2053], ["Nb", 0.3351, 0.3071, 0.3453], ["O", 0.3517, 0.7356, 0.5282], ["O", 0.4402, 0.0389, 0.1956], ["O", 0.5168, 0.2324, 0.1281], ["O", 0.5692, 0.692, 0.4086], ["O", 0.767, 0.2098, 0.0102], ["O", 0.6149, 0.0567, 0.3483], ["O", 0.6302, 0.6812, 0.9474]]}, "structure_after_r2scan": {"lattice_angstrom": [[11.815, 0.175, 0.145], [0.175, 12.421, -0.018], [0.145, -0.018, 11.988]], "sites_fractional": [["O", 0.2192, 0.1027, 0.0782], ["O", 0.0383, 0.7615, 0.2543], ["O", 0.1594, 0.6183, 0.3438], ["O", 0.0855, 0.7375, 0.0227], ["O", 0.6543, 0.9529, 0.7132], ["O", 0.7716, 0.6043, 0.122], ["Nb", 0.2544, 0.726, 0.6819], ["Nb", 0.4873, 0.7391, 0.0238], ["P", 0.2594, 0.5621, 0.2694], ["Nb", 0.4113, 0.7431, 0.3923], ["Nb", 0.5498, 0.1078, 0.7211], ["Nb", 0.8267, 0.2175, 0.6388], ["Nb", 0.9051, 0.6703, 0.196], ["O", 0.4601, 0.8749, 0.3432], ["O", 0.0353, 0.0359, 0.8255], ["O", 0.2198, 0.704, 0.8464], ["Nb", 0.9633, 0.7792, 0.5638], ["O", 0.8172, 0.6577, 0.3351], ["O", 0.8377, 0.3759, 0.6245], ["P", 0.9905, 0.8266, 0.0012], ["O", 0.9135, 0.6339, 0.568], ["O", 0.113, 0.7024, 0.6438], ["O", 0.2356, 0.5769, 0.1488], ["Nb", 0.3746, 0.1456, 0.0757], ["O", 0.2374, 0.1993, 0.6653], ["O", 0.363, 0.406, 0.8121], ["O", 0.6348, 0.7487, 0.7408], ["O", 0.8114, 0.0032, 0.8976], ["O", 0.8601, 0.8257, 0.4624], ["O", 0.3312, 0.7399, 0.0596], ["O", 0.6868, 0.4867, 0.9131], ["Nb", 0.1333, 0.0482, 0.9621], ["O", 0.6917, 0.8489, 0.2943], ["P", 0.3955, 0.5219, 0.8002], ["O", 0.3132, 0.2202, 0.2279], ["O", 0.5212, 0.5277, 0.7529], ["O", 0.6606, 0.8219, 0.552], ["O", 0.5179, 0.6029, 0.109], ["Nb", 0.3553, 0.9421, 0.8571], ["O", 0.4628, 0.2461, 0.4204], ["O", 0.169, 0.513, 0.9517], ["O", 0.987, 0.4997, 0.7827], ["O", 0.4426, 0.2145, 0.7493], ["Nb", 0.9254, 0.4976, 0.6422], ["O", 0.7534, 0.2066, 0.4947], ["O", 0.4371, 0.0048, 0.7379], ["O", 0.2219, 0.2903, 0.454], ["Nb", 0.614, 0.175, 0.4266], ["O", 0.8667, 0.0679, 0.671], ["O", 0.2488, 0.0954, 0.8508], ["Nb", 0.7156, 0.7597, 0.4049], ["O", 0.0862, 0.7796, 0.4514], ["O", 0.3696, 0.6135, 0.3081], ["P", 0.1331, 0.7465, 0.3366], ["O", 0.7734, 0.5659, 0.7197], ["O", 0.2799, 0.8632, 0.7278], ["O", 0.0047, 0.2216, 0.5804], ["O", 0.3279, 0.5798, 0.7084], ["O", 0.9879, 0.5581, 0.1758], ["O", 0.2466, 0.7961, 0.3156], ["Nb", 0.2845, 0.2533, 0.8045], ["O", 0.0006, 0.1467, 0.0111], ["O", 0.26, 0.4464, 0.3084], ["O", 0.5616, 0.1141, 0.562], ["O", 0.9602, 0.8295, 0.8786], ["O", 0.9597, 0.3845, 0.978], ["Nb", 0.6524, 0.5993, 0.8032], ["Nb", 0.6541, 0.5394, 0.0594], ["Nb", 0.9247, 0.9605, 0.7658], ["O", 0.1546, 0.2802, 0.9141], ["O", 0.5912, 0.0975, 0.884], ["O", 0.0521, 0.4364, 0.5679], ["Nb", 0.9058, 0.2462, 0.9502], ["O", 0.9062, 0.2444, 0.7995], ["O", 0.1663, 0.3706, 0.7362], ["Nb", 0.0865, 0.416, 0.8793], ["O", 0.4543, 0.824, 0.8925], ["Nb", 0.2225, 0.6571, 0.9876], ["O", 0.4672, 0.3787, 0.2499], ["O", 0.893, 0.7856, 0.0764], ["O", 0.6431, 0.2668, 0.2867], ["Nb", 0.5569, 0.9564, 0.234], ["O", 0.2178, 0.9162, 0.9408], ["O", 0.6914, 0.2046, 0.7126], ["Nb", 0.7024, 0.0738, 0.9818], ["O", 0.3895, 0.5837, 0.9118], ["O", 0.5341, 0.8329, 0.1255], ["O", 0.3619, 0.238, 0.9603], ["O", 0.0276, 0.9368, 0.0404], ["O", 0.8215, 0.8272, 0.688], ["O", 0.6608, 0.0031, 0.1128], ["P", 0.6904, 0.8416, 0.6747], ["O", 0.6396, 0.3984, 0.1303], ["O", 0.4112, 0.0233, 0.9852], ["O", 0.0158, 0.8941, 0.6496], ["Nb", 0.1327, 0.2948, 0.5869], ["P", 0.5678, 0.3155, 0.1955], ["Nb", 0.341, 0.3065, 0.3405], ["O", 0.346, 0.7373, 0.533], ["O", 0.4413, 0.0428, 0.2], ["O", 0.5266, 0.2283, 0.1172], ["O", 0.5639, 0.693, 0.4066], ["O", 0.7622, 0.2115, 0.0109], ["O", 0.6241, 0.0497, 0.3465], ["O", 0.6304, 0.6763, 0.9485]]}, "run_times": ["r²SCAN and HSE06 on the channel's crystal in our DFT code (8 atoms): 8 s on 16 vCPUs (Intel Xeon).", "melt and quench of the insulator on the channel with PET-MAD, 10 runs (271 atoms): 1,289 to 2,453 s each on 16 vCPUs (AMD EPYC).", "r²SCAN relaxation of the stack in our DFT code, 10 runs (367 atoms): 304 to 1,024 s each on 16 vCPUs (AMD EPYC, Intel Xeon).", "melt, quench and vibrations of the glass with PET-MAD, on its energy's gradient, 6 runs (105 atoms): 2,734 to 3,630 s each on 4 vCPUs (AMD EPYC).", "r²SCAN relaxation of the glass in our DFT code, 6 runs (105 atoms): 144 to 563 s each on 16 vCPUs (AMD EPYC, Intel Xeon).", "levels of the glass in our DFT code, once with HSE06 and twice with dielectric-dependent PBE0, 6 runs (105 atoms): 278 to 946 s each on 16 vCPUs (AMD EPYC, Intel Xeon)."]}